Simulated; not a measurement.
{"formula": "NbCo2Ni", "space_group": "R-3m", "property": "magnetic ground state among collinear orders", "method": {"name": "r²SCAN", "program": "dft", "known_error": "On metals of V to Ni other than oxides and halides in our tests, it told rightly whether a magnet has a net moment or is an antiferromagnet in 82 of 96, made strong magnets' net moments 14% too large on average, and gave moments to 13 of 22 that have no magnetic order. Its competing phases and elements may have used any of our builds. Put on one zero, their energies agreed within 0.13 meV per atom in nine of ten, but about one magnetic run in fifty ended in another state."}, "notes": ["The moments are spins alone, and a site's is that within a sphere whose radius is about 0.4 of its atom's shortest bond.", "A label such as Nb1 counts that element's sites, in the structure's order.", "Moments that are too large can reverse the polarisation's sign, as they do in iron.", "r²SCAN puts the magnetic metals Cr, Fe and Co too low in energy beside many of their compounds, so one that has been made can seem unstable, most of all where that element is among its competing phases.", "In our tests r²SCAN made most magnetic metals' net moments too large, a few by over half. A weak moment can be several times too large, and even a large one may not be real."], "caution": "Some of these results are doubtful; see the notes after them.", "structure": {"cell": {"a": 5.143, "c": 18.678}, "sites": [["Nb", "3a", 0, 0, 0], ["Nb", "6c", 0, 0, 0.2159], ["Co", "18h", 0.1573, 0.8427, 0.5564], ["Ni", "9e", 0.5, 0, 0]], "relaxed_in": "r²SCAN", "starting_structure": "a guess, made by putting other elements into another crystal's structure, and relaxing or resizing it with learned potentials"}, "values": {"magnetic_order": "ferromagnetic", "kind_of_order_is_decided_in_this_method": false, "net_moment_μB_per_formula_unit": 0.95, "magnetisation_T": 0.23, "site_moments_μB": {"Nb1": -0.26, "Nb2": -0.25, "Co": 0.74}, "spin_polarisation_at_fermi_level_percent": -59, "list_of_orders": [{"order": "parallel spins", "energy_meV_per_magnetic_atom": 0}, {"order": "spins opposed in none of the Co–Co pairs at 2.43 Å, none at 2.72 Å and all at 4.41 Å", "energy_meV_per_magnetic_atom": 3.1}, {"order": "spins opposed in none of the Co–Co pairs at 2.43 Å, 2/3 at 2.72 Å and 1/3 at 4.41 Å (0.9 μB on Co)", "energy_meV_per_magnetic_atom": 4.3}, {"order": "spins opposed in none of the Co–Co pairs at 2.43 Å, 2/3 at 2.72 Å and 2/3 at 4.41 Å (0.9 μB on Co)", "energy_meV_per_magnetic_atom": 7.7}]}, "ground_state": {"method": "r²SCAN", "program": "dft", "energy_above_hull_meV_per_atom": 14}, "notes_on_the_results": {"notes": ["By their coarse meshes of k-points, the list's energies can be several meV off.", "The polarisation is averaged over about 0.1 eV, and is negative since it favours the minority spin.", "The magnetic order is undecided, since the lowest states are too close to rank with confidence. One of them has opposed spins and no net moment, and the values are for another. The opposed moments on Nb are too small to count in the order's name, and over 0.5 μB they would make it ferrimagnetic.", "This is the lowest state found from 16 collinear starts. The list's distances and energies, per Co, are from rougher runs with fewer k-points, on the structure relaxed from parallel spins. With the two compared states relaxed and with the full k-points, the best other state (spins opposed in none of the pairs at 2.43 Å, 2/3 at 2.72 Å and 1/3 at 4.41 Å) lies 2.2 meV per Co higher. The list leaves out further states, from +23 up."]}}